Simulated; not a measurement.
{"formula": "Pd8AsP2", "space_group": "Cm", "property": "plasma frequency and Fermi velocity", "method": {"name": "r²SCAN", "program": "The DFT code and BoltzTraP2 26.3.1", "known_error": "In our tests on 28 metals, its plasma frequencies missed the measured ones by 13% in the median and were mostly too high, most of all in the magnets Fe and FeSn, at 1.7 and 2.6 times the measured."}, "notes": ["BoltzTraP2 interpolated the bands from 954 irreducible k-points. The sums over the Fermi surface are at 300 K, without spin–orbit coupling. The plasma frequency is Drude's, unscreened. All electrons are taken to have one mean free path λ, which isn't calculated. Correlations that make electrons heavier are left out."], "structure": {"cell": {"a": 7.283, "b": 10.625, "c": 4.432, "beta": 105.58}, "sites": [["Pd", "2a", 0, 0, 0], ["Pd", "2a", 0.2537, 0, 0.6347], ["Pd", "4b", 0.1168, 0.2633, 0.814], ["Pd", "4b", 0.3203, 0.3688, 0.4112], ["Pd", "4b", 0.4189, 0.1332, 0.2136], ["As", "2a", 0.628, 0, 0.915], ["P", "4b", 0.122, 0.1784, 0.3216]], "relaxed_in": "r²SCAN", "starting_structure": "a calculated one from the Alexandria database"}, "values": {"plasma_frequency_eV": 3.47, "rms_fermi_velocity_1e5_m_per_s": 4.21, "resistivity_times_mean_free_path_1e-16_ohm_m2": 18.1, "lowest_plasma_frequency_eV": 2.71, "highest_plasma_frequency_eV": 3.93, "resistivity_times_mean_free_path_along_best_axis_1e-16_ohm_m2": 15.1, "resistivity_times_mean_free_path_along_worst_axis_1e-16_ohm_m2": 27.1}, "ground_state": {"method": "r²SCAN", "program": "dft", "energy_above_hull_meV_per_atom": 44, "magnetic_order": "none"}, "notes_on_the_results": {"notes": ["The plasma frequency is 3.93 eV along b, 3.66 at 9° from [10−1] and 2.71 at 19° from [101], with a root mean square of 3.47. On their own k-mesh, these sums have 0.39 states per eV and atom at the Fermi level.", "The resistivity times λ is 15.1 × 10⁻¹⁶ Ω m² along b, 15.9 at 11° from [10−1] and 27.1 at 17° from [101], with a harmonic mean of 18.1."]}, "run_times": {"this_property": ["r²SCAN single point with band energies, 5 runs (11 atoms, 288 k-points): from 31 s (bands at 128 k-points) to 2.1 min (bands at 954 k-points) on 16 vCPUs (Intel Xeon), summing to 5.0 min.", "BoltzTraP2, band interpolation and Boltzmann transport, 3 runs (11 atoms, 5 bands): from 3 s (128 irreducible k-points) to 5 s (954 irreducible k-points) on 4 vCPUs (AMD EPYC), summing to 12 s.", "Together these used 80 vCPU-minutes."]}}